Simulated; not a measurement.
{"material": "amorphous SiO₂/largely crystalline HfO₂ with an oxide layer of 75% Ag and 25% Mo", "family": "dipole layers between amorphous silica and largely crystalline hafnia", "design": {"dopant": "Mo", "codopant": "Ag", "share": 75}, "added_cations_1e14_per_cm2": {"Ag": 5.44, "Mo": 1.81}, "method": "Learned potentials made this structure. NEP89 quenched the two films, and PET-MAD relaxed them, and then, with every mass set to 25 u, melted the middle of the stack at 5000 K, held it at 3200 K for 4.5 ps, cooled it to 1400 K in 9 ps and then to 100 K, and relaxed it. r²SCAN at 500 eV (PAW, Γ point, dipole correction) then relaxed it for up to 12 steps, towards 0.12 eV/Å. Atoms tagged 0 stayed where the potentials put them, and those tagged 2 moved as one body. The undoped stacks' and crystalline oxides' values were calculated beforehand in the DFT code, with the same PAW files. A threshold shift is the vacuum step of a blank, which is the same stack with a layer of HfO₂, less this stack's.", "check_against_measurements": "This method missed its check: for six elements, differences between mean shifts were 0.32 V off, where 0.25 was allowed and predicting no change gives 0.44. That supports a large change's direction, and not its size. The other quantities are unchecked. No measured shift was compared for Ag. No measured shift was compared for Mo.", "limits": "There is no silicon channel, gate metal or fixed charge, and the layer was put at the interface by hand. The potentials have no explicit long-range electrostatics. PET-MAD's energies favour large dipoles more than r²SCAN's do, so it probably exaggerates differences between layers. The slab's free faces can set its gap. The melt's height is fixed by an assumed volume for each oxide, which the added thickness mostly repeats.", "note": "This is one small glass. Its step scatters from glass to glass by 0.6 to 1.2 V, depending on the layer, so only the mean of many is a prediction. A state's shares are as the DFT code divides it among the atoms, and another division would give other shares.", "zero_of_the_shifts": "The blank only adds HfO₂ to HfO₂, which should shift nothing, yet its vacuum step lies 0.26 ± 0.05 V from that of the stack with no layer, for an unknown cause. So the zero of these shifts is unsure by about that much, and those from the blank were mostly more negative than the measured ones.", "threshold_shift_of_all_cells_V": {"mean": -0.892, "standard_error": 0.084, "cells": 124, "mean_from_the_stack_with_no_layer": -0.617}, "r2SCAN": {"vacuum_step_hafnia_less_silica_eV": -0.733, "slab_gap_eV": 2.721, "highest_filled_state_shares": {"O": 0.41, "Si": 0.01, "Hf": 0.01, "Ag": 0.56, "Mo": 0.01}, "lowest_empty_state_shares": {"O": 0.38, "Si": 0.01, "Hf": 0.05, "Ag": 0.3, "Mo": 0.27}, "threshold_shift_V": -0.838, "largest_force_left_eV_per_angstrom": 0.101, "dopants": {"Ag": {"effective_coordination_number": 2.93, "oxygen_bond_angstrom": 2.285, "share_of_its_oxygens_on_Si": 0.19, "share_of_its_oxygens_on_Hf": 0.56}, "Mo": {"effective_coordination_number": 3.93, "oxygen_bond_angstrom": 1.783, "share_of_its_oxygens_on_Si": 0.0, "share_of_its_oxygens_on_Hf": 0.5}}, "Si_O_Si_bridges": 47, "oxygens_on_one_Si": 2, "O_O_bonds": 0}, "structure_from_the_learned_potentials": {"cell_angstrom": [10.5, 10.5, 29.0], "elements": "O Si Si O O Si Si O O Si O O O O O O Si Si O O O O O Si O O O O O Si O O Si Si Si O O O O O Si O Si O O Si O Si O O O O O O Si Si Si O Si O Si O O O O O Si Si Si O O O O O O O Hf O O Hf Hf O Hf O Hf O O Hf O O O Hf O O Hf O Hf O O Hf O O O O Hf O O O Hf Hf O O O Hf O Hf O Hf O O O Hf O Hf O Hf O O O Hf O O Hf O O Hf O Hf O O O Hf O O O O O O O O Ag O Mo Ag O Mo Ag O Ag Ag Ag", "tags": "01110110100100100000110011110000010110001101001101000110001101001101100012212112121121211212222111121122221221122221211121122112121112212211212211111111111111111", "positions_angstrom": [[3.617, 1.126, 7.28], [0.19, 0.775, 11.398], [7.841, 0.684, 11.755], [7.897, 0.821, 10.12], [2.63, 7.328, 5.454], [6.723, 4.672, 10.858], [3.043, 1.33, 11.354], [6.095, 4.151, 5.69], [7.418, 7.003, 12.972], [1.507, 3.139, 6.076], [9.418, 0.23, 5.907], [2.246, 8.474, 9.888], [2.141, 4.634, 5.837], [0.182, 6.115, 5.899], [6.309, 3.273, 10.068], [10.441, 2.784, 5.744], [6.279, 2.517, 5.881], [1.749, 6.162, 6.23], [7.219, 9.412, 6.759], [8.988, 1.961, 7.83], [1.53, 1.48, 11.987], [9.353, 1.082, 12.288], [2.459, 2.173, 5.18], [8.832, 9.543, 6.86], [6.175, 4.174, 12.319], [4.55, 8.038, 11.108], [8.245, 7.738, 10.547], [1.976, 8.023, 12.273], [9.32, 8.074, 6.464], [2.61, 7.685, 8.549], [4.846, 8.746, 6.22], [6.202, 2.205, 7.48], [6.778, 5.261, 6.681], [8.143, 8.148, 12.152], [9.443, 6.507, 6.835], [10.431, 1.345, 9.902], [6.711, 1.593, 12.424], [1.699, 2.822, 7.671], [9.465, 6.393, 8.467], [7.808, 2.2, 5.429], [0.436, 8.132, 11.738], [5.934, 6.013, 10.392], [3.26, 8.761, 5.997], [0.095, 6.811, 10.78], [5.09, 1.649, 5.164], [9.194, 1.832, 6.205], [2.912, 1.613, 9.765], [3.08, 8.719, 11.278], [9.324, 9.931, 8.358], [8.34, 5.111, 10.656], [3.969, 6.852, 8.863], [2.619, 8.9, 7.474], [6.53, 4.688, 8.181], [0.317, 9.667, 11.195], [5.553, 2.688, 12.81], [3.077, 2.262, 8.307], [6.088, 8.315, 7.126], [6.265, 6.781, 6.636], [9.146, 6.47, 10.057], [4.175, 2.292, 11.97], [3.602, 1.123, 5.649], [3.398, 10.261, 11.59], [8.343, 5.433, 6.336], [1.749, 6.509, 7.837], [7.538, 9.646, 12.193], [9.686, 8.09, 12.788], [5.746, 3.326, 8.558], [9.132, 0.899, 9.048], [5.206, 7.313, 9.791], [5.972, 8.356, 8.759], [3.092, 10.142, 5.146], [4.138, 3.494, 8.407], [4.165, 9.7, 19.934], [0.278, 7.918, 21.83], [0.326, 9.669, 23.785], [9.422, 6.143, 19.822], [1.692, 9.668, 22.31], [4.15, 6.106, 19.894], [8.257, 6.075, 16.462], [6.941, 2.661, 22.328], [0.068, 7.93, 19.666], [5.53, 0.916, 21.84], [7.938, 2.579, 18.547], [4.153, 2.701, 20.002], [9.533, 4.412, 23.42], [3.745, 7.943, 14.232], [8.385, 9.665, 23.85], [0.041, 4.404, 19.663], [2.844, 9.559, 16.35], [8.052, 4.411, 22.042], [6.665, 2.63, 20.156], [6.941, 6.162, 22.328], [3.128, 9.666, 23.844], [8.387, 6.165, 23.85], [1.692, 2.667, 22.307], [6.674, 9.679, 20.218], [5.263, 7.902, 19.724], [0.992, 8.097, 14.837], [6.718, 4.461, 18.235], [6.944, 9.663, 22.324], [1.439, 9.734, 20.068], [1.33, 1.114, 18.065], [5.571, 2.661, 23.801], [5.526, 4.41, 21.842], [1.691, 6.168, 22.31], [2.807, 7.918, 22.026], [1.45, 4.373, 18.214], [8.056, 7.913, 22.037], [9.531, 7.914, 23.42], [5.319, 4.43, 19.694], [9.112, 0.84, 18.181], [5.527, 7.907, 21.841], [8.386, 2.661, 23.854], [9.533, 0.914, 23.419], [5.572, 6.159, 23.801], [2.754, 9.667, 18.426], [0.276, 4.416, 21.828], [5.256, 0.922, 19.729], [2.756, 6.36, 16.33], [9.186, 4.238, 17.997], [0.328, 2.667, 23.786], [2.716, 2.698, 18.586], [6.594, 0.815, 18.192], [4.274, 4.415, 23.422], [5.571, 9.663, 23.791], [2.7, 6.168, 18.435], [1.422, 6.169, 20.121], [2.81, 0.915, 22.024], [9.411, 9.67, 20.061], [4.274, 7.914, 23.422], [6.659, 6.174, 20.181], [6.674, 7.955, 18.27], [0.048, 0.911, 19.698], [2.806, 4.42, 22.026], [0.327, 6.165, 23.786], [7.956, 9.659, 18.654], [0.28, 0.921, 21.828], [4.276, 0.914, 23.421], [9.878, 3.889, 15.031], [1.448, 2.652, 20.176], [8.058, 0.914, 22.034], [7.915, 6.257, 18.482], [3.129, 2.666, 23.837], [3.129, 6.168, 23.841], [9.154, 8.046, 18.141], [3.868, 0.994, 18.123], [3.89, 7.93, 18.221], [5.174, 2.661, 14.357], [1.41, 7.925, 18.168], [7.136, 4.541, 14.757], [0.215, 2.228, 16.444], [9.428, 2.658, 19.962], [8.371, 4.249, 15.912], [9.74, 7.333, 15.646], [7.79, 2.616, 16.465], [2.587, 7.975, 15.524], [4.736, 4.142, 15.934], [3.952, 4.349, 18.023], [5.399, 1.422, 16.198], [5.485, 6.97, 13.706], [9.061, 5.46, 13.325]]}, "structure_after_r2SCAN": {"cell_angstrom": [10.5, 10.5, 29.0], "elements": "O Si Si O O Si Si O O Si O O O O O O Si Si O O O O O Si O O O O O Si O O Si Si Si O O O O O Si O Si O O Si O Si O O O O O O Si Si Si O Si O Si O O O O O Si Si Si O O O O O O O Hf O O Hf Hf O Hf O Hf O O Hf O O O Hf O O Hf O Hf O O Hf O O O O Hf O O O Hf Hf O O O Hf O Hf O Hf O O O Hf O Hf O Hf O O O Hf O O Hf O O Hf O Hf O O O Hf O O O O O O O O Ag O Mo Ag O Mo Ag O Ag Ag Ag", "tags": "01110110100100100000110011110000010110001101001101000110001101001101100012212112121121211212222111121122221221122221211121122112121112212211212211111111111111111", "positions_angstrom": [[3.617, 1.126, 7.28], [0.235, 0.795, 11.383], [7.889, 0.721, 11.764], [7.93, 0.854, 10.128], [2.63, 7.328, 5.454], [6.749, 4.682, 10.867], [3.098, 1.343, 11.37], [6.095, 4.151, 5.69], [7.43, 7.045, 12.964], [1.507, 3.139, 6.076], [9.418, 0.23, 5.907], [2.268, 8.478, 9.894], [2.141, 4.634, 5.837], [0.182, 6.115, 5.899], [6.314, 3.288, 10.069], [10.441, 2.784, 5.744], [6.279, 2.517, 5.881], [1.749, 6.162, 6.23], [7.219, 9.412, 6.759], [8.988, 1.961, 7.83], [1.575, 1.495, 11.974], [9.405, 1.12, 12.271], [2.459, 2.173, 5.18], [8.832, 9.543, 6.86], [6.227, 4.187, 12.333], [4.565, 8.032, 11.111], [8.282, 7.757, 10.544], [2.002, 8.031, 12.282], [9.32, 8.074, 6.464], [2.61, 7.685, 8.549], [4.846, 8.746, 6.22], [6.202, 2.205, 7.48], [6.778, 5.261, 6.681], [8.176, 8.176, 12.14], [9.443, 6.507, 6.835], [10.474, 1.34, 9.876], [6.765, 1.62, 12.455], [1.699, 2.822, 7.671], [9.465, 6.393, 8.467], [7.808, 2.2, 5.429], [0.472, 8.147, 11.719], [5.947, 6.012, 10.385], [3.26, 8.761, 5.997], [0.124, 6.827, 10.767], [5.09, 1.649, 5.164], [9.194, 1.832, 6.205], [2.965, 1.627, 9.778], [3.106, 8.727, 11.283], [9.324, 9.931, 8.358], [8.356, 5.128, 10.649], [3.969, 6.852, 8.863], [2.619, 8.9, 7.474], [6.53, 4.688, 8.181], [0.354, 9.685, 11.192], [5.609, 2.718, 12.85], [3.077, 2.262, 8.307], [6.088, 8.315, 7.126], [6.265, 6.781, 6.636], [9.169, 6.472, 10.061], [4.219, 2.292, 12.03], [3.602, 1.123, 5.649], [3.437, 10.268, 11.584], [8.343, 5.433, 6.336], [1.749, 6.509, 7.837], [7.599, 9.68, 12.198], [9.725, 8.101, 12.779], [5.746, 3.326, 8.558], [9.155, 0.903, 9.049], [5.21, 7.308, 9.791], [5.972, 8.356, 8.759], [3.092, 10.142, 5.146], [4.138, 3.494, 8.407], [4.419, 9.996, 20.082], [0.535, 8.231, 21.973], [0.584, 9.982, 23.928], [9.677, 6.454, 19.992], [1.95, 9.98, 22.453], [4.405, 6.4, 20.014], [8.324, 6.398, 16.592], [7.198, 2.974, 22.471], [0.322, 8.232, 19.81], [5.787, 1.228, 21.983], [8.203, 2.901, 18.701], [4.407, 3.013, 20.149], [9.79, 4.724, 23.563], [3.818, 8.259, 14.313], [8.642, 9.978, 23.993], [0.296, 4.718, 19.809], [3.006, 9.837, 16.488], [8.31, 4.723, 22.185], [6.92, 2.937, 20.292], [7.198, 6.474, 22.471], [3.385, 9.978, 23.987], [8.644, 6.478, 23.993], [1.949, 2.979, 22.45], [6.931, 10.006, 20.358], [5.509, 8.206, 19.864], [1.105, 8.378, 14.975], [6.956, 4.754, 18.351], [7.202, 9.976, 22.467], [1.694, 10.037, 20.208], [1.58, 1.428, 18.226], [5.828, 2.974, 23.944], [5.783, 4.723, 21.985], [1.948, 6.48, 22.453], [3.064, 8.231, 22.169], [1.688, 4.674, 18.347], [8.313, 8.226, 22.18], [9.788, 8.226, 23.563], [5.57, 4.728, 19.824], [9.36, 1.156, 18.344], [5.784, 8.219, 21.984], [8.643, 2.973, 23.996], [9.79, 1.227, 23.562], [5.829, 6.472, 23.944], [3.003, 9.977, 18.572], [0.533, 4.729, 21.972], [5.507, 1.222, 19.869], [2.941, 6.661, 16.455], [9.418, 4.594, 18.154], [0.586, 2.98, 23.929], [2.975, 2.994, 18.736], [6.839, 1.118, 18.317], [4.532, 4.728, 23.565], [5.828, 9.976, 23.934], [2.947, 6.473, 18.562], [1.684, 6.478, 20.257], [3.067, 1.228, 22.167], [9.665, 9.97, 20.199], [4.532, 8.227, 23.565], [6.915, 6.466, 20.317], [6.923, 8.265, 18.431], [0.304, 1.222, 19.844], [3.063, 4.732, 22.169], [0.584, 6.478, 23.93], [8.214, 9.964, 18.805], [0.538, 1.234, 21.971], [4.533, 1.226, 23.564], [9.923, 4.293, 15.138], [1.703, 2.966, 20.324], [8.315, 1.226, 22.176], [8.17, 6.557, 18.648], [3.386, 2.979, 23.98], [3.386, 6.481, 23.984], [9.398, 8.329, 18.291], [4.108, 1.288, 18.298], [4.135, 8.235, 18.361], [5.276, 2.711, 14.407], [1.648, 8.217, 18.3], [7.094, 4.768, 14.951], [0.435, 2.712, 16.676], [9.686, 2.977, 20.108], [8.409, 4.59, 16.041], [9.892, 7.55, 15.791], [8.038, 2.903, 16.623], [2.712, 8.27, 15.655], [4.862, 4.242, 16.008], [4.202, 4.635, 18.136], [5.884, 1.637, 16.252], [5.577, 7.304, 13.825], [9.203, 5.722, 13.514]]}, "run_times": ["melt and quench of 2 cells with the learned potential PET-MAD, 64 runs (161 atoms): 1,907 to 6,423 s each on 4 vCPUs (AMD EPYC, Intel Xeon).", "r²SCAN relaxation, 124 runs (161 atoms): 119 to 1,151 s each on 16 vCPUs (AMD EPYC, Intel Xeon).", "HSE06 single point, 4 runs (161 atoms): 482 to 932 s each on 16 vCPUs (AMD EPYC, Intel Xeon)."]}